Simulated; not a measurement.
{"formula": "BaZr2O5", "space_group": "C2/m", "property": "electronic permittivity and Born charges", "method": {"name": "HSE06 perturbation theory, with the ions held, on the structure from r²SCAN", "program": "dft", "known_error": "In our tests of HSE06 on 19 crystals without moments, the electronic permittivity was typically 2% from the measured one, and at worst 35% too low."}, "notes": ["The indices and the reflectance, at normal incidence, hold well below the gap and above the vibrations, and the polarisability is by Clausius and Mossotti's relation. A single permittivity is a mean over directions, and the single index and the reflectance follow from the mean electronic permittivity. The principal indices are listed lowest first, and the birefringence is their spread.", "Tensors have x along a and y in the plane of a and b, and a Born tensor is that of the atom at its site's listed position, with a row for each direction of the field. An element's sites are numbered in the structure's order.", "The structure's stability wasn't tested in HSE06.", "The remaining notes are on the crystal's structure and ground state.", "The gap in r²SCAN is typically 20 to 30% too narrow, by our tests."], "structure": {"cell": {"a": 18.38, "b": 4.127, "c": 9.874, "beta": 102.17}, "sites": [["Ba", "2a", 0, 0, 0], ["Ba", "4i", 0.1494, 0, 0.5028], ["Zr", "4i", 0.2924, 0, 0.1292], ["Zr", "4i", 0.3421, 0, 0.8159], ["Zr", "4i", 0.4624, 0, 0.2915], ["O", "2d", 0, 0.5, 0.5], ["O", "4i", 0.0379, 0, 0.7231], ["O", "4i", 0.1765, 0, 0.1629], ["O", "4i", 0.2377, 0, 0.8991], ["O", "4i", 0.2983, 0, 0.6196], ["O", "4i", 0.35, 0, 0.3198], ["O", "4i", 0.3873, 0, 0.0617], ["O", "4i", 0.4497, 0, 0.8111]], "relaxed_in": "r²SCAN", "starting_structure": "a guess, made by putting other elements into another crystal's structure, and relaxing or resizing it with learned potentials"}, "values": {"electronic_permittivity": 3.88, "refractive_index": 1.97, "principal_refractive_indices": [1.957, 1.965, 1.986], "birefringence": 0.03, "reflectance_below_the_gap": 0.107, "electronic_polarisability_Å3_per_formula_unit": 14.3, "electronic_permittivity_tensor": [[3.83, 0, -0.01], [0, 3.95, 0], [-0.01, 0, 3.86]], "born_charges_e": [{"site": "Ba1", "mean": 2.83, "tensor": [[2.75, 0, 0.02], [0, 2.78, 0], [-0.16, 0, 2.95]]}, {"site": "Ba2", "mean": 2.79, "tensor": [[2.61, 0, -0.26], [0, 2.87, 0], [-0.26, 0, 2.89]]}, {"site": "Zr1", "mean": 4.8, "tensor": [[5.23, 0, 0.45], [0, 4.59, 0], [0.07, 0, 4.57]]}, {"site": "Zr2", "mean": 4.94, "tensor": [[4.8, 0, -0.08], [0, 5.04, 0], [-0.01, 0, 4.98]]}, {"site": "Zr3", "mean": 5.56, "tensor": [[4.99, 0, -0.19], [0, 6.55, 0], [0.25, 0, 5.13]]}, {"site": "O1", "mean": -2.66, "tensor": [[-1.44, 0, -0.48], [0, -1.47, 0], [-0.51, 0, -5.07]]}, {"site": "O2", "mean": -2.86, "tensor": [[-1.62, 0, 0.12], [0, -5.32, 0], [0.06, 0, -1.64]]}, {"site": "O3", "mean": -2.64, "tensor": [[-2.48, 0, 0.27], [0, -4.1, 0], [0.33, 0, -1.35]]}, {"site": "O4", "mean": -2.57, "tensor": [[-2.09, 0, -0.01], [0, -3.55, 0], [0.09, 0, -2.08]]}, {"site": "O5", "mean": -2.41, "tensor": [[-1.84, 0, -0.29], [0, -1.88, 0], [-0.23, 0, -3.52]]}, {"site": "O6", "mean": -2.5, "tensor": [[-2.7, 0, -0.49], [0, -1.72, 0], [-0.63, 0, -3.08]]}, {"site": "O7", "mean": -2.53, "tensor": [[-3.11, 0, 0.09], [0, -1.43, 0], [0.14, 0, -3.04]]}, {"site": "O8", "mean": -2.66, "tensor": [[-4.46, 0, 0.6], [0, -1.7, 0], [0.54, 0, -1.8]]}]}, "ground_state": {"method": "r²SCAN", "program": "dft", "energy_above_hull_meV_per_atom": 88, "magnetic_order": "none"}, "run_times": {"this_property": ["HSE06 single point (24 atoms, 10 k-points): 19 s on 16 vCPUs (Intel Xeon).", "HSE06 DFPT permittivity and Born charges with their ground state (24 atoms, 10 k-points, further k-points of its own for the field's response): 2.4 min on 16 vCPUs (AMD EPYC).", "Together these used 43 vCPU-minutes."]}}